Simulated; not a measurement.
{"formula": "Li2VSiO5", "space_group": "P4/nmm", "property": "band gap and magnetic moments under pressure", "method": {"name": "r²SCAN+U (U = 1 eV on V), from cells of slightly less and more volume with the shape and atoms relaxed, at 0 K", "program": "dft", "known_error": "In our tests of r²SCAN on nine mostly stiff crystals without moments, the gap's dE/d ln V was on average 1.0 eV from the measured one and its dE/dP 7 meV per GPa, though a soft crystal's error per GPa can be many times that, and those tests say nothing of a magnet's slopes."}, "notes": ["The remaining notes are on the crystal's structure and ground state.", "r²SCAN+U can choose the wrong magnetic order, or give one to a crystal that really has none.", "A U can give moments to a compound with one d electron that really has none, as it does the metal SrVO₃, and VO₂, whose ions really pair."], "caution": "Some of these results are doubtful; see the notes after them.", "structure": {"origin_choice": 2, "cell": {"a": 6.339, "c": 4.455}, "sites": [["Li", "4d", 0, 0, 0], ["V", "2c", 0.25, 0.25, 0.4164], ["Si", "2b", 0.75, 0.25, 0.5], ["O", "2c", 0.25, 0.25, 0.784], ["O", "8i", 0.25, 0.5438, 0.2814]], "relaxed_in": "r²SCAN+U (U = 1 eV on V)", "starting_structure": "a measured one from the Crystallography Open Database"}, "values": {"gap_slope_with_pressure_meV_per_GPa": -3.9, "gap_slope_with_log_volume_eV": 0.42, "least_direct_gap_slope_with_log_volume_eV": 0.1, "log_moment_slope_with_log_volume": 0.19, "hydrostatic_bulk_modulus_GPa": 108}, "measured": ["Measured: bulk modulus 99 GPa (single crystal, 295 K, high-pressure single-crystal XRD to 8.5 GPa)."], "ground_state": {"method": "r²SCAN+U", "program": "dft", "energy_above_hull_meV_per_atom": 0, "band_gap_eV": 2.27, "magnetic_order": "antiferromagnetic"}, "notes_on_the_results": {"notes": ["With 2% less and more volume (steps of 0.02 in ln V), and the shape and atoms relaxed, in the same magnetic order, the pressure changes by +2.26 and −2.06 GPa, which is a bulk modulus of 108 GPa. Each 1% of volume changes a by 0.19% and c by 0.62%.", "The r²SCAN+U gap changes by −9 meV when squeezed and by +8 meV when stretched, so dE/d ln V is 0.42 eV and dE/dP is −3.9 meV per GPa.", "The least direct gap changes by −3 meV when squeezed and by +1 meV when stretched, so its dE/d ln V is 0.10 eV and its dE/dP is −0.9 meV per GPa. The two sides differ, so that slope is rough.", "The integral of the spin density's size, which is 0.14 μB per atom, changes by −0.38% when squeezed and by +0.37% when stretched, so d ln m/d ln V is 0.19.", "A slope of under 1 eV in the volume is within the method's error, so even its sign is unsure."]}, "run_times": {"this_property": ["r²SCAN+U relaxation in a fixed cell, 6 runs (36 atoms, 108 k-points, spin-polarised): from 19 s (2 steps) to 48 s (6 steps) on 16 vCPUs (AMD EPYC), summing to 3.3 min.", "r²SCAN+U single point with band energies, 3 runs (36 atoms, 108 k-points, bands at 51 k-points, spin-polarised): 25 to 33 s each on 16 vCPUs (AMD EPYC), summing to 89 s.", "Together these used 77 vCPU-minutes."]}}